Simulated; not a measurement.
{"formula": "Cu3VSeS3", "space_group": "R3m", "property": "surface energy and band edges", "of": {"face": "(1 0 -1 1)", "terminations": ["half a plane of Cu, with 2 S at 1.42 Å beneath it as cut", "half a plane of Cu, with Se at 1.35 Å beneath it as cut"]}, "method": {"name": "r²SCAN on a slab, with HSE06 for the band edges that are marked so", "program": "dft", "known_error": "In our tests on ten faces, ionisation energies were on average 0.4 eV off in HSE06 and 0.8 in r²SCAN, and up to 1.1 and 1.7 too low (MgO), and seven faces' affinities 0.3 and 0.4 eV off on average, and up to 0.9 and 1.2; the surface energy is untested."}, "notes": ["The band edges are the crystal's own, and leave out the face's states in the gap, which either side may hold.", "The cut leaves half of one plane on each side, and a face that ends in a whole plane can have very different values.", "The slab's two sides differ, so its energy and stress are their means, and any pair of numbers is in the order of the terminations.", "The slab is bare and stoichiometric. A learned potential (PET-OMat) chose its cut and starting positions, from which r²SCAN relaxed it, with its middle held. A reconstruction may have been missed.", "The remaining notes are on the crystal's structure and ground state.", "r²SCAN puts Cu's and Ag's filled d levels too high, so such a compound's gap is typically 0.6 to 1.1 eV too narrow, and can close."], "caution": "Some of these results are doubtful; see the notes after them.", "values": {"mean_surface_energy_J_per_m2": 0.55, "ionisation_energy_eV": [4.49, 4.51], "electron_affinity_eV": [3.37, 3.4], "ionisation_energy_hse06_eV": [4.91, 4.92], "electron_affinity_hse06_eV": [3.0, 3.01], "empty_surface_states_below_conduction_bottom_eV": 0.25, "mean_tensile_surface_stress_averaged_over_directions_N_per_m": 0.1, "outer_atoms_move_out_from_slab_middle_A": [{"Cu": -0.27}, {"Cu": -0.28}]}, "structure": {"cell": {"a": 7.747, "c": 9.223}, "sites": [["Cu", "9b", 0.1639, 0.8361, 0], ["V", "3a", 0, 0, 0.169], ["Se", "3a", 0, 0, 0.4227], ["S", "9b", 0.1788, 0.8212, 0.7544]], "relaxed_in": "r²SCAN", "starting_structure": "a guess, made by putting other elements into another crystal's structure, and relaxing or resizing it with learned potentials", "slab": {"atoms": 64, "thickness_A": 21.7, "surface_cell": {"a": 7.6, "b": 7.75, "gamma": 90.0}}}, "ground_state": {"method": "r²SCAN", "program": "dft", "energy_above_hull_meV_per_atom": 0, "magnetic_order": "none"}, "notes_on_the_results": {"notes": ["The cut breaks 5.1 Cu–S (2.27 to 2.29 Å) and 1.7 Cu–Se (2.42 Å) bonds per nm², besides 3.4 Cu–V (2.70 to 2.73 Å) contacts, for the two new faces together.", "Another cut of this face, which the learned potential puts about as low or lower, wasn't calculated to the end or failed a check."]}, "run_times": {"this_property": ["The learned potential PET-OMat, first guess at the structure, which DFT may not use (8 atoms): 10 s on 4 vCPUs (AMD EPYC).", "The learned potential PET-OMat, screening and relaxations of candidate slabs, 3 runs (at most 128 atoms): from 75 s (1 face) to 3.5 min (12 faces) on 16 vCPUs (AMD EPYC), summing to 6.3 min.", "r²SCAN single point, 15 runs: from 8 s (16 atoms, 112 k-points) to 99 s (48 atoms, 64 k-points, cell with vacuum) on 16 vCPUs (AMD EPYC), summing to 12 min.", "r²SCAN single point, 9 runs: from 7 s (8 atoms, 72 k-points) to 81 s (8 atoms, 1,200 k-points) on 4 vCPUs (AMD EPYC), summing to 5.5 min.", "r²SCAN relaxation in a fixed cell, 8 runs (cell with vacuum): from 28 s (32 atoms, 25 k-points, 4 steps) to 72 s (48 atoms, 25 k-points, 5 steps) on 16 vCPUs (AMD EPYC), summing to 6.3 min.", "r²SCAN single point with band energies, 3 runs (cell with vacuum): from 57 s (48 atoms, 49 k-points, bands at 7 k-points) to 2.3 min (64 atoms, 16 k-points, bands at 16 k-points) on 16 vCPUs (AMD EPYC), summing to 5.2 min.", "r²SCAN single point with band energies, 2 runs (8 atoms, bands at 1 k-point): 6 s (54 k-points) and 7 s (108 k-points) on 4 vCPUs (AMD EPYC).", "HSE06 single point with band energies (8 atoms, 108 k-points, bands at 4 k-points): 37 s on 16 vCPUs (AMD EPYC).", "HSE06 single point, 3 runs (9 k-points, cell with vacuum): from 1.7 min (32 atoms) to 4.0 min (48 atoms) on 16 vCPUs (AMD EPYC), summing to 7.8 min.", "Together these used 10 vCPU-hours.", "These runs were for 4 cuts of its faces together."]}}